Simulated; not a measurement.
{"material": "amorphous SiO₂/largely crystalline HfO₂ with an oxide layer of Tb, at 10.9×10¹⁴ cations/cm²", "family": "thinner and thicker dipole layers between amorphous silica and largely crystalline hafnia", "design": {"dopant": "Tb", "codopant": null, "share": 50, "cations": 12}, "added_cations_1e14_per_cm2": {"Tb": 10.88}, "method": "Learned potentials made this structure. NEP89 quenched the two films, and PET-MAD relaxed them, and then, with every mass set to 25 u, melted the middle of the stack at 5000 K, held it at 3200 K for 4.5 ps, cooled it to 1400 K in 9 ps and then to 100 K, and relaxed it. r²SCAN in our DFT code at 500 eV (PAW, Γ point, dipole correction) then relaxed it for up to 12 steps, towards 0.12 eV/Å. Atoms tagged 0 stayed where the potentials put them, and those tagged 2 moved as one body. The undoped stacks' and crystalline oxides' values were calculated beforehand in our DFT code, with the same PAW files. A threshold shift is the vacuum step of a blank, which is the same stack with a layer of HfO₂, less this stack's. The learned potential is poor for open 4f shells, so it melted Y in place of Tb, and only the DFT relaxation tells the two apart. There Tb is trivalent, with its 4f electrons held in the core, so their levels are left out of the gap. The blank's layer has as many cations as this one. What HSE06 adds to the blank is taken from a blank with eight. No cell was tested for whether bonds still join the silica to the hafnia.", "check_against_measurements": "At this dose the method failed its check. With La, Al and Y, mean shifts from the blank were 0.37 V off, where predicting no shift gives 0.29, though the three came out in the measured order. From the stack with no layer, which wasn't the check's zero, they were 0.20 V off. The measured values were interpolated or scaled from other doses, and the other elements and quantities are unchecked at this one. No measured shift was compared for Tb.", "limits": "There is no silicon channel, gate metal or fixed charge, and the layer was put at the interface by hand. The potentials have no explicit long-range electrostatics. PET-MAD's energies favour large dipoles more than r²SCAN's do, so it probably exaggerates differences between layers. The slab's free faces can set its gap. The melt's height is fixed by an assumed volume for each oxide, which the added thickness mostly repeats.", "note": "This is one small glass. Its step scatters from glass to glass by 0.6 to 1.2 V, depending on the layer, so only the mean of many is a prediction. A state's shares are as our DFT code divides it among the atoms, and another division would give other shares.", "caution": "Some of these results are doubtful; see the notes after them.", "zero_of_the_shifts": "The blank only adds HfO₂ to HfO₂, which should shift nothing, yet its vacuum step lies 0.41 ± 0.05 V from that of the stack with no layer, for an unknown cause. So the zero of these shifts is unsure by about that much, and those from the blank were mostly more negative than the measured ones.", "threshold_shift_of_all_cells_V": {"mean": -0.633, "standard_error": 0.089, "cells": 128, "mean_from_the_stack_with_no_layer": -0.223}, "r2SCAN": {"vacuum_step_hafnia_less_silica_eV": -2.202, "slab_gap_eV": 3.671, "highest_filled_state_shares": {"O": 0.95, "Si": 0.03, "Hf": 0.0, "Tb": 0.01}, "lowest_empty_state_shares": {"O": 0.44, "Si": 0.01, "Hf": 0.44, "Tb": 0.12}, "threshold_shift_V": 0.328, "largest_force_left_eV_per_angstrom": 0.359, "dopants": {"Tb": {"effective_coordination_number": 5.34, "oxygen_bond_angstrom": 2.281, "share_of_its_oxygens_on_Si": 0.48, "share_of_its_oxygens_on_Hf": 0.61}}, "Si_O_Si_bridges": 37, "oxygens_on_one_Si": 22, "O_O_bonds": 0}, "structure_from_the_learned_potentials": {"cell_angstrom": [10.5, 10.5, 30.0], "elements": "O O O O Si O O Si O Si O Si O O O O O Si Si O O Si Si Si O Si O O O Si O O O Si Si O O O Si O Si O O Si O Si O O Si O O O O O Si O O O O O O Si O Si Si O O O Si O O Si O O Hf O O O O O Hf O Hf Hf O O O Hf Hf O Hf Hf O O Hf Hf O O O O O O O O O Hf O O Hf Hf O O O O O O O Hf O O O Hf Hf Hf O Hf Hf O O O Hf O O O Hf O O O Hf O Hf O Hf O O O Tb O O Tb Tb O Tb O O O Tb O O Tb Tb O Tb O Tb O Tb Tb O O O O Tb O", "tags": "111010101100111010101010011111110101000001110000000000011001110011110001112212122212112122222111111122121221212212112121112111222212211221112122111111111111111111111111111111", "positions_angstrom": [[4.132, 4.972, 14.228], [7.872, 8.096, 9.616], [1.524, 3.814, 10.82], [5.884, 2.443, 5.283], [0.183, 2.911, 10.616], [0.564, 1.267, 5.198], [7.226, 6.33, 17.649], [8.22, 1.629, 8.083], [8.69, 5.842, 8.968], [3.048, 3.686, 10.303], [4.979, 0.571, 7.048], [3.121, 4.092, 7.466], [3.152, 6.298, 18.058], [2.908, 7.968, 9.42], [2.776, 7.138, 15.039], [8.508, 2.124, 5.043], [7.619, 5.563, 12.846], [9.2, 8.319, 5.66], [1.388, 7.901, 8.81], [8.0, 7.351, 5.054], [5.709, 1.085, 9.538], [5.835, 0.018, 8.301], [8.095, 4.438, 13.98], [1.862, 1.843, 8.56], [3.276, 1.653, 5.414], [4.436, 7.683, 8.907], [8.248, 1.89, 9.667], [3.344, 4.666, 9.019], [9.763, 6.615, 11.278], [4.228, 6.518, 14.73], [9.724, 4.168, 10.248], [0.422, 8.867, 9.645], [7.012, 6.582, 7.331], [10.046, 5.749, 9.939], [3.934, 6.487, 5.953], [0.79, 6.331, 9.066], [9.583, 1.3, 7.28], [5.411, 6.386, 5.258], [4.66, 1.943, 6.233], [0.157, 7.94, 5.011], [6.974, 6.236, 5.73], [0.617, 9.018, 15.715], [3.067, 2.15, 9.653], [6.76, 1.94, 10.454], [1.915, 0.639, 7.469], [9.534, 1.0, 5.676], [1.792, 3.168, 7.598], [2.84, 7.321, 5.094], [8.152, 7.243, 8.291], [7.395, 0.229, 7.895], [2.162, 9.77, 5.208], [4.149, 7.168, 7.394], [7.429, 4.682, 5.412], [3.195, 5.057, 6.178], [1.643, 8.293, 5.591], [6.943, 1.143, 11.824], [5.282, 6.687, 9.845], [9.048, 9.944, 5.409], [7.467, 2.858, 7.325], [8.132, 2.847, 13.841], [5.021, 6.365, 16.251], [6.095, 7.301, 17.041], [4.41, 3.12, 7.322], [1.981, 0.748, 5.823], [3.002, 4.274, 13.216], [0.511, 1.809, 9.468], [5.285, 9.077, 8.708], [10.277, 2.19, 11.982], [7.337, 3.072, 5.717], [9.196, 7.953, 7.263], [1.437, 8.235, 7.188], [0.333, 9.89, 14.311], [3.716, 9.705, 16.368], [9.365, 2.739, 19.349], [2.236, 0.547, 24.561], [0.484, 6.946, 24.985], [0.317, 8.765, 13.148], [2.24, 9.794, 22.977], [7.454, 8.564, 21.177], [5.737, 9.801, 22.973], [9.235, 0.548, 24.559], [5.737, 7.274, 23.174], [3.913, 1.995, 18.613], [5.736, 0.551, 24.558], [8.93, 7.27, 15.224], [2.33, 3.299, 19.09], [5.736, 2.024, 23.168], [1.549, 5.07, 17.991], [7.487, 8.388, 23.457], [7.487, 4.506, 24.93], [5.736, 5.8, 24.562], [0.488, 3.133, 23.459], [3.988, 4.505, 24.934], [0.506, 3.288, 21.415], [5.635, 10.195, 16.601], [0.624, 1.879, 18.465], [7.62, 0.698, 20.11], [5.662, 0.829, 18.302], [0.58, 8.704, 21.34], [7.666, 3.337, 17.355], [0.486, 4.503, 24.93], [9.237, 7.269, 23.164], [8.798, 5.777, 19.894], [7.49, 6.948, 24.984], [3.615, 5.707, 20.825], [7.487, 3.138, 23.456], [2.236, 7.266, 23.171], [0.903, 5.352, 19.789], [3.985, 8.386, 23.461], [7.641, 7.271, 19.63], [7.487, 9.756, 24.932], [0.485, 9.753, 24.928], [8.788, 8.625, 18.71], [2.236, 2.017, 23.169], [0.353, 3.605, 17.188], [4.073, 8.627, 21.232], [3.984, 6.946, 24.989], [7.877, 1.566, 18.273], [9.238, 2.019, 23.17], [5.502, 8.205, 18.277], [3.984, 3.228, 21.361], [2.216, 4.261, 20.929], [3.986, 3.137, 23.459], [4.011, 7.256, 19.685], [0.832, 0.616, 20.097], [2.215, 9.795, 20.766], [2.236, 5.797, 24.563], [5.736, 4.552, 22.975], [3.986, 1.696, 24.985], [3.988, 9.755, 24.934], [5.526, 4.458, 20.812], [7.485, 1.698, 24.983], [9.234, 9.797, 22.974], [9.705, 0.645, 17.835], [9.248, 4.102, 20.772], [9.237, 4.546, 22.973], [0.486, 1.695, 24.988], [2.524, 8.622, 19.146], [7.318, 7.344, 13.977], [3.757, 0.66, 20.206], [9.236, 5.799, 24.556], [7.214, 4.99, 15.251], [0.487, 8.383, 23.456], [2.239, 4.545, 22.978], [1.646, 5.146, 13.291], [5.241, 3.613, 19.001], [0.546, 6.749, 14.286], [9.672, 4.724, 14.501], [7.359, 3.569, 21.27], [0.264, 2.682, 13.894], [2.266, 8.224, 16.957], [7.553, 0.387, 16.595], [9.042, 5.126, 16.678], [3.765, 4.065, 11.747], [7.755, 8.877, 12.95], [2.578, 2.864, 13.914], [5.761, 4.16, 16.822], [4.255, 2.679, 16.677], [2.274, 1.213, 17.528], [5.746, 10.327, 20.785], [9.032, 9.26, 16.587], [6.394, 3.505, 10.565], [9.39, 9.916, 20.595], [9.392, 0.111, 14.573], [7.37, 0.722, 13.761], [5.886, 6.317, 20.084], [6.887, 5.522, 10.552], [9.408, 8.742, 11.1], [5.292, 7.338, 13.874], [5.414, 0.684, 14.916], [0.557, 6.335, 16.806], [6.69, 8.42, 16.009], [3.222, 1.242, 15.325], [1.358, 0.636, 14.272]]}, "structure_after_r2SCAN": {"cell_angstrom": [10.5, 10.5, 30.0], "elements": "O O O O Si O O Si O Si O Si O O O O O Si Si O O Si Si Si O Si O O O Si O O O Si Si O O O Si O Si O O Si O Si O O Si O O O O O Si O O O O O O Si O Si Si O O O Si O O Si O O Hf O O O O O Hf O Hf Hf O O O Hf Hf O Hf Hf O O Hf Hf O O O O O O O O O Hf O O Hf Hf O O O O O O O Hf O O O Hf Hf Hf O Hf Hf O O O Hf O O O Hf O O O Hf O Hf O Hf O O O Tb O O Tb Tb O Tb O O O Tb O O Tb Tb O Tb O Tb O Tb Tb O O O O Tb O", "tags": "111010101100111010101010011111110101000001110000000000011001110011110001112212122212112122222111111122121221212212112121112111222212211221112122111111111111111111111111111111", "positions_angstrom": [[4.216, 4.903, 14.097], [7.845, 8.176, 9.547], [1.587, 3.754, 10.865], [5.884, 2.443, 5.283], [0.189, 2.928, 10.66], [0.564, 1.267, 5.198], [7.26, 6.187, 17.304], [8.22, 1.629, 8.083], [8.679, 5.895, 9.079], [3.068, 3.678, 10.245], [4.979, 0.571, 7.048], [3.121, 4.092, 7.466], [3.102, 6.115, 17.678], [2.878, 8.02, 9.425], [2.726, 7.065, 14.6], [8.508, 2.124, 5.043], [7.518, 5.492, 12.404], [9.2, 8.319, 5.66], [1.358, 7.954, 8.807], [8.0, 7.351, 5.054], [5.725, 1.048, 9.555], [5.835, 0.018, 8.301], [7.854, 4.347, 13.566], [1.862, 1.843, 8.56], [3.276, 1.653, 5.414], [4.395, 7.712, 8.9], [8.311, 1.969, 9.626], [3.344, 4.688, 8.992], [9.942, 6.715, 11.392], [4.215, 6.508, 14.437], [9.8, 4.24, 10.297], [0.372, 8.938, 9.583], [7.012, 6.582, 7.331], [10.066, 5.829, 10.023], [3.934, 6.487, 5.953], [0.774, 6.389, 9.096], [9.583, 1.3, 7.28], [5.411, 6.386, 5.258], [4.66, 1.943, 6.233], [0.157, 7.94, 5.011], [6.974, 6.236, 5.73], [0.647, 8.988, 15.347], [3.103, 2.148, 9.611], [6.88, 1.76, 10.464], [1.915, 0.639, 7.469], [9.534, 1.0, 5.676], [1.792, 3.168, 7.598], [2.84, 7.321, 5.094], [8.152, 7.243, 8.291], [7.395, 0.229, 7.895], [2.162, 9.77, 5.208], [4.149, 7.168, 7.394], [7.429, 4.682, 5.412], [3.195, 5.057, 6.178], [1.643, 8.293, 5.591], [7.363, 0.674, 11.53], [5.211, 6.687, 9.826], [9.048, 9.944, 5.409], [7.467, 2.858, 7.325], [7.353, 2.848, 13.566], [4.968, 6.367, 15.967], [6.148, 7.177, 16.71], [4.41, 3.12, 7.322], [1.981, 0.748, 5.823], [3.148, 4.173, 13.068], [0.528, 1.832, 9.498], [5.265, 9.082, 8.696], [10.222, 2.261, 12.028], [7.337, 3.072, 5.717], [9.196, 7.953, 7.263], [1.437, 8.235, 7.188], [0.347, 9.939, 14.013], [3.783, 9.453, 16.051], [9.43, 2.786, 18.742], [2.238, 0.449, 24.1], [0.486, 6.848, 24.524], [0.332, 8.913, 12.777], [2.242, 9.696, 22.516], [7.442, 8.515, 20.759], [5.739, 9.703, 22.512], [9.238, 0.45, 24.098], [5.739, 7.176, 22.713], [3.943, 1.896, 18.229], [5.738, 0.453, 24.097], [9.03, 7.113, 14.775], [2.316, 3.15, 18.64], [5.738, 1.926, 22.707], [1.529, 4.914, 17.513], [7.49, 8.29, 22.996], [7.489, 4.408, 24.469], [5.738, 5.702, 24.101], [0.49, 3.035, 22.998], [3.99, 4.407, 24.473], [0.509, 3.148, 20.972], [5.666, 9.981, 16.339], [0.672, 1.727, 17.972], [7.678, 0.702, 19.689], [5.682, 0.704, 17.976], [0.596, 8.606, 20.894], [7.628, 3.232, 16.808], [0.489, 4.405, 24.47], [9.239, 7.171, 22.704], [8.81, 5.797, 19.715], [7.492, 6.85, 24.523], [3.586, 5.603, 20.411], [7.49, 3.04, 22.996], [2.239, 7.168, 22.71], [0.81, 5.112, 19.315], [3.988, 8.288, 23.0], [7.628, 7.195, 19.263], [7.489, 9.658, 24.471], [0.487, 9.655, 24.467], [8.786, 8.517, 18.326], [2.239, 1.918, 22.709], [0.539, 3.388, 16.471], [4.069, 8.502, 20.808], [3.987, 6.848, 24.528], [7.902, 1.515, 17.823], [9.24, 1.922, 22.709], [5.602, 8.132, 17.938], [3.992, 3.115, 20.883], [2.21, 4.138, 20.463], [3.988, 3.039, 22.998], [4.004, 7.134, 19.276], [0.857, 0.528, 19.644], [2.235, 9.694, 20.32], [2.238, 5.699, 24.102], [5.738, 4.454, 22.514], [3.988, 1.598, 24.524], [3.99, 9.657, 24.473], [5.546, 4.345, 20.353], [7.488, 1.6, 24.522], [9.236, 9.699, 22.513], [9.697, 0.515, 17.472], [9.298, 4.019, 20.296], [9.24, 4.448, 22.512], [0.489, 1.597, 24.528], [2.528, 8.487, 18.741], [7.28, 7.209, 13.655], [3.768, 0.547, 19.806], [9.238, 5.701, 24.096], [7.14, 5.169, 14.831], [0.49, 8.285, 22.995], [2.241, 4.447, 22.517], [1.68, 4.867, 13.284], [5.252, 3.542, 18.527], [0.431, 6.766, 13.518], [9.454, 4.459, 14.03], [7.385, 3.477, 20.786], [0.602, 2.842, 13.873], [2.209, 8.052, 16.562], [7.548, 0.257, 16.233], [9.027, 5.08, 16.176], [3.878, 4.184, 11.586], [7.796, 8.804, 12.813], [2.884, 2.688, 13.614], [5.706, 4.056, 16.272], [4.288, 2.471, 16.29], [2.338, 1.009, 17.157], [5.791, 10.234, 20.31], [9.066, 9.11, 16.195], [6.389, 3.246, 10.779], [9.416, 9.845, 20.12], [9.406, 0.08, 14.373], [7.404, 0.653, 13.62], [5.877, 6.203, 19.672], [6.704, 5.272, 10.3], [9.239, 9.072, 10.958], [5.254, 7.306, 13.543], [5.439, 0.4, 14.619], [0.457, 6.25, 16.558], [6.781, 8.257, 15.668], [3.314, 0.972, 14.984], [1.37, 0.668, 14.018]]}, "notes_on_the_results": {"known_limit": "Where our DFT code holds a lanthanide's 4f shell in the core, it uses pslibrary's PAW files with an added f projector. That projector was set by agreement with VASP, so a repeat in VASP isn't wholly independent. "}, "run_times": ["melt and quench of 2 cells with the learned potential PET-MAD, 64 runs (174 atoms): 2,714 to 5,619 s each on 4 vCPUs (AMD EPYC, Intel Xeon).", "r²SCAN relaxation in our DFT code, 128 runs (174 atoms): 144 to 793 s each on 16 vCPUs (AMD EPYC, Intel Xeon).", "HSE06 single point in our DFT code, 4 runs (174 atoms): 538 to 1,112 s each on 16 vCPUs (AMD EPYC, Intel Xeon)."]}